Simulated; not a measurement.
{"material": "amorphous Ti₀.₉Y₀.₁O₁.₁₉N₀.₅₁ on SiGe₃", "family": "amorphous insulators on silicon, germanium and other cubic channels", "design": {"channel": "SiGe3", "host": "Ti", "guest": "Y", "share": 0.1, "nitrogen": 0.3}, "what": "one cell of amorphous Ti₀.₉Y₀.₁O₁.₁₉N₀.₅₁", "formula": "Ti36Y4N20O48", "method": "Quenched from the melt with the learned potential PET-MAD, which also gave the vibrations, and relaxed with its cell in r²SCAN (our DFT code). The gap with vibrations is from one snapshot, so its difference from the gap at rest is noisy. A gap is at Γ. It passes over one filled level for every 20 anions, and up to as many empty ones that are spread over fewer than ten atoms. Our DFT code is version 0.2.0, and VASP is version 6.6.1, in our patched build r10. PET-MAD gives forces in two ways, as the gradient of its energy and by a quicker direct prediction, which needn't agree with it. This cell was quenched with the gradient, and the glasses in the method's own check against measurements with the direct forces. The optical permittivity is from r²SCAN in VASP.", "check_against_measurements": {"summary": "This method failed its check, against internal photoemission from one group on 12 channels and photoemission from seven groups on silicon. Between channels, a change in the insulator's conduction edge over the channel's valence edge was 0.68 eV off (root mean square), where 0.5 was allowed and predicting no change gives 0.70. A change of insulator was 0.69 eV off for electrons, against 0.64, and 0.87 for holes, against 0.92. Without silica, both were about twice as far off as predicting no change. Against internal photoemission, the conduction edges of insulators other than silica lay 0.5 eV too low on silicon, on average, and 0.5 eV too high on germanium. Barriers for holes were 0.7 eV too high on average, and Al₂O₃'s and HfO₂'s on silicon 0.9 to 2.3 eV too high. Nine of the alloy channels weren't compared, SiGe among them. The channel's gap, which the barrier for electrons subtracts, is unchecked, as are the density, the permittivity and the bonds.", "properties": {}}, "caveats": ["By our own rule, a cell is partly crystallised if its cations' strongest Bragg peak is over half a perfect crystal's. Glassy ones have 0.15 to 0.4 of it, and some lie between.", "The hybrid's gaps of these glasses can miss those of real films by about 2 eV either way. Silica's is 9.9 eV against a measured 8.9 (Afanas'ev and Stesmans, 2000)."], "quench_ps": 13.8, "partly_crystallised": false, "density_g_cm3": 3.933, "optical_permittivity_zz": 6.066, "gap_ev": {"r2scan": 2.478, "hse06": 3.406, "dielectric_dependent_pbe0": 3.47, "dielectric_dependent_pbe0_with_vibrations": 3.398}, "cations": {"Ti": {"anions_around": 5.583, "median_bond_angstrom": 1.962}, "Y": {"anions_around": 7.25, "median_bond_angstrom": 2.371}}, "largest_force_left_ev_angstrom": 0.021, "structure_from_learned_potential": {"lattice_angstrom": [[10.992, 0.0, 0.0], [0.0, 10.992, 0.0], [0.0, 0.0, 10.992]], "sites_fractional": [["Ti", 0.83, 0.5235, 0.1652], ["O", 0.2178, 0.8315, 0.9371], ["N", 0.7484, 0.408, 0.8686], ["Ti", 0.6558, 0.6482, 0.3419], ["Ti", 0.2201, 0.7392, 0.2478], ["Ti", 0.1739, 0.9537, 0.8324], ["O", 0.2053, 0.9091, 0.2171], ["Ti", 0.2339, 0.0481, 0.397], ["Ti", 0.6032, 0.1419, 0.7409], ["O", 0.1491, 0.9076, 0.4552], ["Ti", 0.1108, 0.5209, 0.3383], ["N", 0.3667, 0.7687, 0.5814], ["O", 0.3257, 0.6323, 0.8545], ["Ti", 0.1678, 0.6662, 0.9447], ["Ti", 0.7546, 0.9246, 0.5786], ["Ti", 0.885, 0.5344, 0.9042], ["Ti", 0.0231, 0.5911, 0.6882], ["O", 0.079, 0.094, 0.7704], ["Ti", 0.2964, 0.1775, 0.6897], ["O", 0.2571, 0.08, 0.5597], ["O", 0.803, 0.47, 0.5954], ["N", 0.8866, 0.3153, 0.3942], ["O", 0.7473, 0.5881, 0.0255], ["Ti", 0.6489, 0.7383, 0.0932], ["O", 0.3228, 0.1697, 0.3081], ["O", 0.3745, 0.7287, 0.3104], ["Ti", 0.9937, 0.1136, 0.9167], ["N", 0.0215, 0.666, 0.8548], ["O", 0.6837, 0.0569, 0.4975], ["N", 0.3615, 0.458, 0.6958], ["N", 0.7848, 0.6486, 0.8063], ["O", 0.552, 0.656, 0.1913], ["O", 0.7027, 0.2454, 0.6539], ["O", 0.8776, 0.9207, 0.4635], ["Ti", 0.6643, 0.3112, 0.2669], ["O", 0.57, 0.7045, 0.9458], ["O", 0.9239, 0.2018, 0.5923], ["N", 0.1511, 0.0582, 0.0021], ["O", 0.3096, 0.0517, 0.8141], ["Ti", 0.6199, 0.8142, 0.8094], ["O", 0.1794, 0.2943, 0.6048], ["O", 0.0939, 0.3661, 0.2427], ["N", 0.976, 0.9273, 0.9268], ["Y", 0.9332, 0.7763, 0.3384], ["Ti", 0.1278, 0.3789, 0.0809], ["O", 0.4761, 0.3964, 0.2469], ["N", 0.1866, 0.6124, 0.6359], ["Y", 0.6094, 0.015, 0.3082], ["N", 0.6529, 0.9218, 0.1133], ["Ti", 0.2385, 0.4506, 0.5802], ["O", 0.7842, 0.6569, 0.4552], ["O", 0.8707, 0.9423, 0.6977], ["Ti", 0.7574, 0.2504, 0.9657], ["O", 0.7799, 0.7071, 0.2117], ["O", 0.7609, 0.1543, 0.3028], ["Ti", 0.8525, 0.4828, 0.4221], ["N", 0.9493, 0.916, 0.1736], ["O", 0.8491, 0.1109, 0.0524], ["O", 0.4054, 0.0894, 0.0659], ["O", 0.6376, 0.9852, 0.7175], ["N", 0.566, 0.6166, 0.7271], ["N", 0.6188, 0.159, 0.9161], ["Ti", 0.0327, 0.2743, 0.4879], ["N", 0.0814, 0.1407, 0.3955], ["N", 0.9499, 0.557, 0.2931], ["O", 0.963, 0.4936, 0.051], ["O", 0.1923, 0.4948, 0.9636], ["O", 0.4909, 0.4495, 0.927], ["Ti", 0.8395, 0.943, 0.0493], ["Ti", 0.3882, 0.6296, 0.7006], ["Ti", 0.7451, 0.6299, 0.6398], ["Ti", 0.4024, 0.536, 0.3081], ["N", 0.2849, 0.2979, 0.0744], ["O", 0.5096, 0.9165, 0.8915], ["Ti", 0.283, 0.1578, 0.9693], ["Ti", 0.0987, 0.904, 0.0823], ["O", 0.6337, 0.2985, 0.4306], ["Ti", 0.7621, 0.2111, 0.4826], ["O", 0.4566, 0.1879, 0.6753], ["Ti", 0.9012, 0.7973, 0.8], ["O", 0.1169, 0.72, 0.102], ["N", 0.9243, 0.7113, 0.6371], ["O", 0.7569, 0.8507, 0.9043], ["Ti", 0.3997, 0.2435, 0.1899], ["Y", 0.9461, 0.196, 0.2253], ["O", 0.0318, 0.2571, 0.0306], ["Ti", 0.5517, 0.0233, 0.0057], ["O", 0.5657, 0.1882, 0.1923], ["N", 0.7205, 0.4851, 0.3017], ["O", 0.6685, 0.7897, 0.631], ["O", 0.2768, 0.2787, 0.8374], ["O", 0.5179, 0.598, 0.4241], ["O", 0.7825, 0.338, 0.1306], ["O", 0.0547, 0.4614, 0.4951], ["Ti", 0.8341, 0.3348, 0.7355], ["O", 0.1367, 0.8669, 0.6914], ["O", 0.9678, 0.4451, 0.7726], ["O", 0.2518, 0.5594, 0.2178], ["Ti", 0.4542, 0.8083, 0.435], ["Ti", 0.199, 0.7699, 0.555], ["Ti", 0.3369, 0.44, 0.8725], ["N", 0.866, 0.2075, 0.8411], ["N", 0.1297, 0.6934, 0.3812], ["O", 0.618, 0.8243, 0.3872], ["Y", 0.0263, 0.0101, 0.5824], ["O", 0.2968, 0.4719, 0.4241], ["O", 0.4184, 0.9605, 0.391], ["Ti", 0.6205, 0.5505, 0.8775]]}, "structure_after_r2scan": {"lattice_angstrom": [[10.936, 0.022, 0.11], [0.022, 10.922, -0.191], [0.11, -0.191, 11.056]], "sites_fractional": [["Ti", 0.8299, 0.5224, 0.165], ["O", 0.2174, 0.8311, 0.9395], ["N", 0.7463, 0.4081, 0.8683], ["Ti", 0.6558, 0.6484, 0.3467], ["Ti", 0.2198, 0.7385, 0.2482], ["Ti", 0.1703, 0.9488, 0.8365], ["O", 0.2052, 0.9141, 0.2242], ["Ti", 0.2302, 0.043, 0.3906], ["Ti", 0.6003, 0.1469, 0.7434], ["O", 0.1496, 0.9025, 0.4583], ["Ti", 0.1151, 0.5183, 0.3367], ["N", 0.3644, 0.7721, 0.5852], ["O", 0.3221, 0.6338, 0.8488], ["Ti", 0.1651, 0.6644, 0.9443], ["Ti", 0.7548, 0.928, 0.5838], ["Ti", 0.8838, 0.5373, 0.9036], ["Ti", 0.0237, 0.5814, 0.6826], ["O", 0.0837, 0.0974, 0.7723], ["Ti", 0.2895, 0.1709, 0.6917], ["O", 0.2501, 0.0789, 0.5582], ["O", 0.8077, 0.4706, 0.5962], ["N", 0.8877, 0.3124, 0.3952], ["O", 0.7467, 0.5881, 0.0282], ["Ti", 0.6472, 0.7333, 0.0995], ["O", 0.3236, 0.1675, 0.3102], ["O", 0.3718, 0.7333, 0.3135], ["Ti", 0.9929, 0.1165, 0.9162], ["N", 0.0217, 0.6636, 0.8525], ["O", 0.6874, 0.0581, 0.4977], ["N", 0.3671, 0.458, 0.6849], ["N", 0.7823, 0.6518, 0.8098], ["O", 0.5493, 0.6468, 0.1963], ["O", 0.6992, 0.2498, 0.6537], ["O", 0.8809, 0.9179, 0.4681], ["Ti", 0.6607, 0.3093, 0.2663], ["O", 0.5724, 0.7068, 0.95], ["O", 0.9236, 0.2041, 0.593], ["N", 0.1508, 0.0602, 0.0054], ["O", 0.3071, 0.0469, 0.8144], ["Ti", 0.6241, 0.8122, 0.8138], ["O", 0.1782, 0.297, 0.6034], ["O", 0.0938, 0.3652, 0.239], ["N", 0.9818, 0.9276, 0.9262], ["Y", 0.9338, 0.7782, 0.3355], ["Ti", 0.1294, 0.3786, 0.0784], ["O", 0.4805, 0.3932, 0.2431], ["N", 0.1877, 0.6091, 0.6313], ["Y", 0.6079, 0.0153, 0.3134], ["N", 0.6546, 0.9181, 0.1167], ["Ti", 0.2447, 0.4473, 0.5709], ["O", 0.7848, 0.6563, 0.4575], ["O", 0.8736, 0.9425, 0.6998], ["Ti", 0.7535, 0.2555, 0.9664], ["O", 0.7785, 0.7049, 0.2164], ["O", 0.7603, 0.1548, 0.301], ["Ti", 0.8546, 0.4834, 0.4196], ["N", 0.9492, 0.9251, 0.1743], ["O", 0.8448, 0.1122, 0.0489], ["O", 0.403, 0.0874, 0.0657], ["O", 0.6394, 0.9902, 0.7195], ["N", 0.5659, 0.6216, 0.73], ["N", 0.6144, 0.164, 0.9189], ["Ti", 0.0315, 0.2744, 0.4863], ["N", 0.0807, 0.1368, 0.3925], ["N", 0.9508, 0.5532, 0.2915], ["O", 0.9621, 0.4971, 0.0463], ["O", 0.1968, 0.4944, 0.9631], ["O", 0.4883, 0.4499, 0.9192], ["Ti", 0.8404, 0.9453, 0.0493], ["Ti", 0.39, 0.6328, 0.6961], ["Ti", 0.7521, 0.631, 0.6392], ["Ti", 0.4073, 0.54, 0.2992], ["N", 0.2826, 0.2937, 0.0792], ["O", 0.5133, 0.9188, 0.8967], ["Ti", 0.2857, 0.1558, 0.9679], ["Ti", 0.1035, 0.9089, 0.0868], ["O", 0.6293, 0.2998, 0.4296], ["Ti", 0.7587, 0.2147, 0.4819], ["O", 0.4515, 0.1822, 0.6779], ["Ti", 0.9055, 0.7999, 0.7991], ["O", 0.1161, 0.7236, 0.1038], ["N", 0.9259, 0.7047, 0.6383], ["O", 0.762, 0.8587, 0.9018], ["Ti", 0.3984, 0.2386, 0.1909], ["Y", 0.9484, 0.1905, 0.2223], ["O", 0.029, 0.2579, 0.0284], ["Ti", 0.5558, 0.0268, 0.0115], ["O", 0.5659, 0.1796, 0.1909], ["N", 0.721, 0.4839, 0.304], ["O", 0.6733, 0.7909, 0.6355], ["O", 0.2757, 0.2801, 0.8387], ["O", 0.5137, 0.6026, 0.4245], ["O", 0.7804, 0.339, 0.1299], ["O", 0.0558, 0.4621, 0.4916], ["Ti", 0.8358, 0.3296, 0.7356], ["O", 0.1284, 0.864, 0.6935], ["O", 0.9677, 0.4413, 0.7715], ["O", 0.2548, 0.5609, 0.2126], ["Ti", 0.4529, 0.8105, 0.4394], ["Ti", 0.1964, 0.7685, 0.5576], ["Ti", 0.3378, 0.4425, 0.8596], ["N", 0.8642, 0.2061, 0.8411], ["N", 0.1272, 0.6929, 0.3781], ["O", 0.6183, 0.8251, 0.3911], ["Y", 0.0284, 0.0136, 0.5856], ["O", 0.2975, 0.4732, 0.4132], ["O", 0.4188, 0.962, 0.3947], ["Ti", 0.6194, 0.5514, 0.8741]]}, "run_times": ["r²SCAN and HSE06 on the channel's crystal in our DFT code (8 atoms): 227 s on 16 vCPUs (AMD EPYC).", "melt and quench of the insulator on the channel with PET-MAD, 10 runs (234 atoms): 623 to 1,504 s each on 16 vCPUs (AMD EPYC, Intel Xeon).", "r²SCAN relaxation of the stack in our DFT code, 10 runs (234 atoms): 295 to 646 s each on 16 vCPUs (Intel Xeon).", "melt, quench and vibrations of the glass with PET-MAD, on its energy's gradient, 6 runs (108 atoms): 2,384 to 2,624 s each on 4 vCPUs (Intel Xeon).", "r²SCAN relaxation of the glass in our DFT code, 6 runs (108 atoms): 149 to 499 s each on 16 vCPUs (AMD EPYC).", "levels of the glass in our DFT code, once with HSE06 and twice with dielectric-dependent PBE0, 6 runs (108 atoms): 331 to 683 s each on 16 vCPUs (AMD EPYC, Intel Xeon)."]}